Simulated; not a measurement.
{"formula": "BaCaZnF6", "space_group": "Imma", "property": "infrared spectrum", "method": {"name": "r²SCAN, from the harmonic vibrations at Γ and the Born charges", "program": "dft", "known_error": "In our tests of r²SCAN on 200 measured infrared and Raman lines of 41 crystals, half of the frequencies were within 1.6% and nine in ten within 7%, soft ones worst, but no intensity was compared with a measurement."}, "notes": ["By symmetry, the optical modes are 6Ag + 3B1g + 6B2g + 6B3g, seen in Raman spectra alone; 9B1u + 8B2u + 8B3u, seen in infrared spectra alone; and 5Au, seen in neither.", "Only a few kinds of bond are examined in naming a mode's motion, so it may also stretch others.", "The lines are at their harmonic, transverse frequencies. Stability away from Γ wasn't calculated. Intensities are areas, averaged over directions and for a mole of the formula as it's written. A relative one has the largest as 100, and is null where symmetry forbids the line. Brackets give the direction of the field that is absorbed. Only the main shares of the kinetic energy are given.", "The remaining notes are on the crystal's structure and ground state.", "The gap of a halide in r²SCAN is typically 25 to 35% too narrow, by our tests."], "structure": {"cell": {"a": 7.146, "b": 7.309, "c": 10.106}, "sites": [["Ba", "4e", 0, 0.25, 0.5859], ["Ca", "4a", 0, 0, 0], ["Zn", "4c", 0.25, 0.25, 0.25], ["F", "4e", 0, 0.25, 0.1511], ["F", "4e", 0, 0.25, 0.8663], ["F", "16j", 0.201, 0.0568, 0.3845]], "relaxed_in": "r²SCAN", "starting_structure": "a calculated one from the Alexandria database"}, "values": {"infrared_active_lines": 25, "strongest_line_cm-1": 189, "its_intensity_km_per_mol": 321, "total_intensity_km_per_mol": 2158, "highest_polar_longitudinal_frequency_cm-1": 481, "lines": [{"frequency_cm-1": 34, "symmetry": "B2g", "relative_intensity": null, "raman_active": true, "kinetic_energy": "Ba 64%, F 36%"}, {"frequency_cm-1": 50, "symmetry": "B3u (∥ a)", "relative_intensity": 33, "raman_active": false, "kinetic_energy": "F 63%, Ba 33%"}, {"frequency_cm-1": 82, "symmetry": "B1u (∥ c)", "relative_intensity": 14, "raman_active": false, "kinetic_energy": "Ba 52%, F 20%, Ca 15%"}, {"frequency_cm-1": 85, "symmetry": "Ag", "relative_intensity": null, "raman_active": true, "kinetic_energy": "Ba 99%"}, {"frequency_cm-1": 85, "symmetry": "Au", "relative_intensity": null, "raman_active": false, "kinetic_energy": "F 69%, Zn 30%"}, {"frequency_cm-1": 88, "symmetry": "B1g", "relative_intensity": null, "raman_active": true, "kinetic_energy": "F 100%"}, {"frequency_cm-1": 89, "symmetry": "B3g", "relative_intensity": null, "raman_active": true, "kinetic_energy": "F 87%"}, {"frequency_cm-1": 103, "symmetry": "B2u (∥ b)", "relative_intensity": 0, "raman_active": false, "kinetic_energy": "Ca 34%, Ba 24%, F 23%"}, {"frequency_cm-1": 108, "symmetry": "B3u (∥ a)", "relative_intensity": 6, "raman_active": false, "kinetic_energy": "Zn 51%, F 21%, Ba 17%"}, {"frequency_cm-1": 111, "symmetry": "B2g", "relative_intensity": null, "raman_active": true, "kinetic_energy": "F 76%, Ba 24%"}, {"frequency_cm-1": 117, "symmetry": "B2u (∥ b)", "relative_intensity": 31, "raman_active": false, "kinetic_energy": "F 39%, Ba 34%, Ca 26%"}, {"frequency_cm-1": 140, "symmetry": "B3g", "relative_intensity": null, "raman_active": true, "kinetic_energy": "Ba 86%"}, {"frequency_cm-1": 145, "symmetry": "Au", "relative_intensity": null, "raman_active": false, "kinetic_energy": "Ca 77%"}, {"frequency_cm-1": 145, "symmetry": "B1u (∥ c)", "relative_intensity": 25, "raman_active": false, "kinetic_energy": "F 52%, Zn 33%"}, {"frequency_cm-1": 146, "symmetry": "B1g", "relative_intensity": null, "raman_active": true, "kinetic_energy": "F 100%"}, {"frequency_cm-1": 152, "symmetry": "B2g", "relative_intensity": null, "raman_active": true, "kinetic_energy": "F 88%"}, {"frequency_cm-1": 157, "symmetry": "B2u (∥ b)", "relative_intensity": 10, "raman_active": false, "kinetic_energy": "F 75%, Ca 17%"}, {"frequency_cm-1": 161, "symmetry": "B3u (∥ a)", "relative_intensity": 10, "raman_active": false, "kinetic_energy": "Zn 48%, Ca 25%, F 23%"}, {"frequency_cm-1": 169, "symmetry": "B3u (∥ a)", "relative_intensity": 31, "raman_active": false, "kinetic_energy": "F 88%"}, {"frequency_cm-1": 178, "symmetry": "B3g", "relative_intensity": null, "raman_active": true, "kinetic_energy": "F 99%"}, {"frequency_cm-1": 182, "symmetry": "B1u (∥ c)", "relative_intensity": 3, "raman_active": false, "kinetic_energy": "F 59%, Ca 21%, Zn 20%"}, {"frequency_cm-1": 189, "symmetry": "B3u (∥ a)", "relative_intensity": 100, "raman_active": false, "kinetic_energy": "F 66%, Ca 19%, Zn 15%"}, {"frequency_cm-1": 190, "symmetry": "B2u (∥ b)", "relative_intensity": 27, "raman_active": false, "kinetic_energy": "F 60%, Ca 32%"}, {"frequency_cm-1": 192, "symmetry": "Au", "relative_intensity": null, "raman_active": false, "kinetic_energy": "F 88%"}, {"frequency_cm-1": 206, "symmetry": "B1u (∥ c)", "relative_intensity": 47, "raman_active": false, "kinetic_energy": "F 53%, Zn 35%"}, {"frequency_cm-1": 211, "symmetry": "Ag", "relative_intensity": null, "raman_active": true, "kinetic_energy": "F 100%"}, {"frequency_cm-1": 226, "symmetry": "B2g", "relative_intensity": null, "raman_active": true, "kinetic_energy": "F 99%"}, {"frequency_cm-1": 227, "symmetry": "Ag", "relative_intensity": null, "raman_active": true, "kinetic_energy": "F 100%"}, {"frequency_cm-1": 230, "symmetry": "Au", "relative_intensity": null, "raman_active": false, "kinetic_energy": "F 42%, Zn 39%, Ca 19%"}, {"frequency_cm-1": 234, "symmetry": "B1u (∥ c)", "relative_intensity": 21, "raman_active": false, "kinetic_energy": "F 64%, Ca 18%, Zn 17%"}, {"frequency_cm-1": 236, "symmetry": "B2u (∥ b)", "relative_intensity": 0, "raman_active": false, "kinetic_energy": "F 52%, Ca 40%"}, {"frequency_cm-1": 237, "symmetry": "B3u (∥ a)", "relative_intensity": 1, "raman_active": false, "kinetic_energy": "Zn 37%, F 28%, Ca 27%"}, {"frequency_cm-1": 247, "symmetry": "Ag", "relative_intensity": null, "raman_active": true, "kinetic_energy": "F 100%"}, {"frequency_cm-1": 276, "symmetry": "B1u (∥ c)", "relative_intensity": 30, "raman_active": false, "kinetic_energy": "F 75%, Ca 23%"}, {"frequency_cm-1": 281, "symmetry": "B2u (∥ b)", "relative_intensity": 62, "raman_active": false, "kinetic_energy": "F 71%, Zn 23%"}, {"frequency_cm-1": 283, "symmetry": "B3g", "relative_intensity": null, "raman_active": true, "kinetic_energy": "F 100%"}, {"frequency_cm-1": 286, "symmetry": "B1g", "relative_intensity": null, "raman_active": true, "kinetic_energy": "F 100%", "motion": "stretches Zn–F"}, {"frequency_cm-1": 305, "symmetry": "B2g", "relative_intensity": null, "raman_active": true, "kinetic_energy": "F 100%", "motion": "stretches Zn–F"}, {"frequency_cm-1": 316, "symmetry": "B2u (∥ b)", "relative_intensity": 57, "raman_active": false, "kinetic_energy": "F 66%, Ca 34%"}, {"frequency_cm-1": 327, "symmetry": "B1u (∥ c)", "relative_intensity": 3, "raman_active": false, "kinetic_energy": "F 47%, Ca 30%, Zn 23%"}, {"frequency_cm-1": 335, "symmetry": "Ag", "relative_intensity": null, "raman_active": true, "kinetic_energy": "F 100%"}, {"frequency_cm-1": 339, "symmetry": "B1u (∥ c)", "relative_intensity": 36, "raman_active": false, "kinetic_energy": "Ca 62%, Zn 25%"}, {"frequency_cm-1": 349, "symmetry": "B3g", "relative_intensity": null, "raman_active": true, "kinetic_energy": "F 100%"}, {"frequency_cm-1": 390, "symmetry": "B2u (∥ b)", "relative_intensity": 60, "raman_active": false, "kinetic_energy": "F 83%, Zn 17%", "motion": "stretches Zn–F"}, {"frequency_cm-1": 393, "symmetry": "B3g", "relative_intensity": null, "raman_active": true, "kinetic_energy": "F 100%", "motion": "stretches Zn–F"}, {"frequency_cm-1": 402, "symmetry": "B1u (∥ c)", "relative_intensity": 40, "raman_active": false, "kinetic_energy": "F 85%", "motion": "stretches Zn–F"}, {"frequency_cm-1": 407, "symmetry": "B3u (∥ a)", "relative_intensity": 25, "raman_active": false, "kinetic_energy": "F 90%", "motion": "stretches Zn–F"}, {"frequency_cm-1": 454, "symmetry": "Au", "relative_intensity": null, "raman_active": false, "kinetic_energy": "F 88%", "motion": "stretches Zn–F"}, {"frequency_cm-1": 472, "symmetry": "B3u (∥ a)", "relative_intensity": 0, "raman_active": false, "kinetic_energy": "F 89%", "motion": "stretches Zn–F"}, {"frequency_cm-1": 491, "symmetry": "Ag", "relative_intensity": null, "raman_active": true, "kinetic_energy": "F 100%", "motion": "stretches Zn–F"}, {"frequency_cm-1": 492, "symmetry": "B2g", "relative_intensity": null, "raman_active": true, "kinetic_energy": "F 100%", "motion": "stretches Zn–F"}]}, "ground_state": {"method": "r²SCAN", "program": "dft", "energy_above_hull_meV_per_atom": 61, "magnetic_order": "none"}, "notes_on_the_results": {"notes": ["The Born charges, as means over directions and each element's atoms, are 2.63 for Ba, 2.36 for Ca, 2.23 for Zn and −1.20 for F. A line's dipole needn't follow from the mean Born charges, since their principal values run from −1.52 to −0.92 for F."]}, "run_times": {"this_property": ["r²SCAN DFPT Γ-point phonons, permittivity and Born charges with their ground state (18 atoms, 48 k-points, further k-points of its own for the field's response): 25 s on 16 vCPUs (AMD EPYC)."]}}